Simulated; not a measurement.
{"material": "Fm-3m HfO₂(110), distorted by relaxation, on Pm-3m NiAl(110)", "what": "A dielectric film's permittivity, and the inverse capacitance of its ideal interface, calculated in r²SCAN+rVV10", "check_against_measurements": "The interface capacitance from this method failed its check against measurements, so it is only an ideal, abrupt interface's and shouldn't be taken for a real device's. On six measured capacitors it did worse than guessing, being about 60 m²/F too low for two of amorphous Al₂O₃, for which sapphire stood in, and from 7 too low to 9 too high for the others. The permittivities were far better than guessing, but also missed the bars that were set beforehand: the static one through a few crystals with soft modes, and the electronic one narrowly.", "cell": {"method": "Both lattices are from r²SCAN+rVV10 in VASP, and the electrode is strained to fit the film. This is the pair's smallest fit, whose faces needn't be those that would grow. The learned potential PET-MAD, with D3's dispersion, relaxed 32 placings and chose the endings and how the two lie. r²SCAN+rVV10 in our DFT code then relaxed the stack to 0.01 eV/Å, within any symmetry that it nearly had, and with the electrode's last 3 Å held where that potential left it. The DFT runs have no spin. It wasn't searched for unstable modes, and nothing tests whether the two would react.", "film": {"bulk_lattice_lengths_A": [5.038, 5.038, 5.038], "atoms": 72, "thickness_between_outer_atoms_A": 20.3, "plane_at_the_interface_before_relaxing": "2 Hf and 4 O"}, "electrode": {"bulk_lattice_lengths_A": [2.857, 2.857, 2.857], "atoms": 30, "thickness_between_outer_atoms_A": 8.2, "plane_at_the_interface_before_relaxing": "3 Ni and 3 Al", "strain_in_the_plane": "+1.8% and +1.8%"}, "shortest_distance_across": "1.88 Å, from the electrode's Al to the film's O"}, "warnings": ["Some of these results are doubtful; see the notes after them."], "definitions": "The permittivity is along the film's normal. For a film of thickness t, 1/C per area is t/(ε ε₀) plus this one interface's inverse capacitance, and a capacitor's other interface adds its own. t counts from where the film would begin if all its atoms had the density of its middle, and each Å by which that plane is moved into the film adds 11.29/ε m²/F. A negative value only means that the film acts thinner than t. The added oxide thickness is the same quantity in Å of SiO₂. The electrode's imperfect screening is included. A small part of that, the Fermi level's rise within its bands, was worked out from its levels outside the program. Here t counts from 1.28 Å above the electrode's highest atom. Our DFT code's own output counts t from the input's dielectric_boundary, midway between the two sides, and lacks that small part, so it prints another value.", "with_relaxed_ions": {"method": "r²SCAN+rVV10, on 5×4 k-points with 0.15 eV of Gaussian smearing. A charged sheet over the film draws in 3×10¹² electrons per cm², and the values come from a straight line through the potential's change in the film. The ions relax in its field, at 0 K, with the film free along its normal and in shear but clamped in its plane. Constant forces cancel those that the first relaxation left.", "program": "Our DFT code (PAW, 500 eV)", "known_error": "The permittivity was a median of 4% from measurements at room temperature, on 39 crystals, but four of the five measured above 30 came out 18 to 110% too high. The inverse capacitance failed its check, and in trials on about 40 stacks a thicker film, a tighter relaxation or an electrode's finer k-mesh moved it by up to 0.8 m²/F, but for one that then fell into another structure.", "warnings": ["Some of these results are doubtful; see the notes after them."], "errors_from_the_lines_bend_and_any_leak_alone": {"permittivity": 0.2, "inverse_capacitance_m2_per_F": 0.03}, "static_permittivity": 30.8, "inverse_interface_capacitance_m2_per_F": 1.2, "added_oxide_thickness_A": 0.4, "notes_on_the_results": {"warnings": ["So high a permittivity rests on a soft mode, and is very sensitive to the lattice and the temperature."]}}, "with_frozen_ions": {"method": "r²SCAN+rVV10, on 5×4 k-points with 0.15 eV of Gaussian smearing. A charged sheet over the film draws in 3×10¹² electrons per cm², and the values come from a straight line through the potential's change in the film. The ions are frozen.", "program": "Our DFT code (PAW, 500 eV)", "known_error": "The permittivity was 5% too high on average, against 36 measured crystals. This inverse capacitance wasn't compared with measurements. A k-mesh twice as fine moved it by up to 0.3 m²/F on ten electrodes. VASP repeated it within 0.5 on five of the six stacks that had a value in both codes.", "errors_from_the_lines_bend_and_any_leak_alone": {"permittivity": 0.02, "inverse_capacitance_m2_per_F": 0.08}, "electronic_permittivity": 4.76, "inverse_interface_capacitance_m2_per_F": 0.6, "added_oxide_thickness_A": 0.2}, "bulk_crystal": {"method": "The dielectric response of the film's bulk crystal in r²SCAN+rVV10, along the film's normal, at 0 K and in a fixed cell", "program": "our DFT code", "known_error": "Against measurements, the electronic value was 5% too high on average (41 crystals). The static one was a median of 5% off (43), but up to 60% too high where a mode is soft, and over three times too high in rutile.", "pressure_at_this_lattice_GPa": 1.4, "static_permittivity": 31.9, "electronic_permittivity": 4.93}, "structure": {"about": "As relaxed above. The first 72 atoms are the film's.", "cell_in_the_plane_A": [[0.0, 5.038], [-7.125, 0.0]], "symbols": "Hf O O Hf O O Hf O O Hf O O Hf O O Hf O O Hf O O Hf O O Hf O O Hf O O Hf O O Hf O O Hf O O Hf O O Hf O O Hf O O Hf O O Hf O O Hf O O Hf O O Hf O O Hf O O Hf O O Hf O O Ni Al Ni Al Ni Al Ni Al Ni Al Ni Al Ni Al Ni Al Ni Al Ni Al Ni Al Ni Al Ni Al Ni Al Ni Al", "positions_A": "-1.78 2.60 36.08; -3.44 3.77 36.33; -7.00 1.33 36.33; -7.12 5.07 34.68; -1.78 1.23 34.64; -1.78 3.78 34.39; -1.78 2.53 32.66; -6.96 3.83 32.72; -3.39 1.27 32.72; -3.56 0.03 30.95; -1.78 1.29 30.74; -1.78 3.84 31.10; -1.78 2.55 29.10; -3.36 3.84 29.11; 0.20 1.26 29.11; -3.56 0.03 27.31; -1.78 1.26 27.52; -1.78 3.82 27.10; -1.78 2.56 25.49; -3.78 3.84 25.49; -3.34 1.26 25.49; -3.56 0.03 23.68; -1.78 1.27 23.46; -1.78 3.84 23.91; -1.79 2.52 21.86; -3.33 3.84 21.87; -3.79 1.26 21.87; -3.56 0.03 20.05; -1.79 1.22 20.31; -1.80 3.81 19.81; -1.78 2.61 18.16; -3.82 3.84 18.18; -3.30 1.26 18.18; -3.56 0.03 16.43; -1.63 1.26 16.06; -1.78 3.91 16.67; -5.34 2.50 36.08; -7.24 3.77 36.33; -3.68 1.33 36.33; -3.56 5.07 34.68; -5.34 1.32 34.39; -5.34 3.87 34.64; -5.34 2.57 32.66; -3.73 3.83 32.72; -7.29 1.27 32.72; 0.00 0.03 30.95; -5.34 1.26 31.10; -5.34 3.81 30.74; -5.34 2.55 29.10; -0.20 3.84 29.11; -3.76 1.26 29.11; 0.00 0.03 27.31; -5.34 1.27 27.10; -5.34 3.84 27.52; -5.34 2.53 25.49; 0.22 3.84 25.49; -0.21 1.26 25.49; 0.00 0.03 23.69; -5.34 1.26 23.91; -5.34 3.83 23.46; -5.33 2.58 21.86; -0.23 3.84 21.87; 0.24 1.26 21.87; 0.00 0.03 20.11; -5.32 1.29 19.81; -5.33 3.88 20.31; -5.34 2.49 18.16; -6.89 3.82 18.30; -0.23 1.28 18.30; -7.12 0.03 16.65; -5.34 1.19 16.67; -5.49 3.84 16.06; -3.56 0.03 6.13; -3.56 2.55 6.00; -2.37 1.71 8.07; -4.75 0.87 8.03; -3.56 0.03 10.00; -3.56 2.55 10.04; -2.32 1.67 12.00; -4.77 0.89 11.96; -3.56 0.03 13.81; -3.56 2.55 13.90; -5.93 1.71 6.13; -5.93 4.23 6.00; -4.75 3.39 8.07; -7.12 2.55 8.03; -5.95 1.76 10.05; -5.96 4.26 10.05; -4.80 3.43 12.00; -7.12 2.55 12.15; -5.87 1.48 13.98; -5.81 4.02 14.23; -1.19 3.39 6.13; -1.19 0.87 6.00; -7.12 0.03 8.07; -2.37 4.23 8.03; -1.17 3.34 10.05; -1.16 0.84 10.05; -7.12 0.03 12.14; -2.35 4.21 11.96; -1.25 3.62 13.98; -1.31 1.08 14.23"}, "notes_on_the_results": {"warnings": ["In the film's middle, bonds have changed by 0.10 Å rms and the spacing by +1.6%. So it is no longer quite the named crystal."]}, "run_times": ["structure search with the learned potential PET-MAD and D3 (102 atoms): 228 s on 16 vCPUs (AMD EPYC).", "r²SCAN+rVV10 relaxation of the stack in our DFT code (102 atoms): 273 s on 16 vCPUs (AMD EPYC).", "r²SCAN+rVV10 gating of the stack with frozen ions in our DFT code (102 atoms): 430 s on 16 vCPUs (AMD EPYC).", "r²SCAN+rVV10 gating of the stack with relaxed ions in our DFT code (102 atoms): 925 s on 32 vCPUs (AMD EPYC).", "r²SCAN+rVV10 dielectric response of the bulk crystal in our DFT code (3 atoms): 16 s on 16 vCPUs (AMD EPYC)."]}